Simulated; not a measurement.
{"formula": "Ag2AuSbTe4", "space_group": "P2/m", "property": "plasma frequency and Fermi velocity", "method": {"name": "r²SCAN+rVV10", "program": "The DFT code and BoltzTraP2 26.3.1", "known_error": "In our tests on 28 metals, its plasma frequencies missed the measured ones by 13% in the median and were mostly too high, most of all in the magnets Fe and FeSn, at 1.7 and 2.6 times the measured."}, "notes": ["BoltzTraP2 interpolated the bands from 732 irreducible k-points. The sums over the Fermi surface are at 300 K, without spin–orbit coupling. The plasma frequency is Drude's, unscreened. All electrons are taken to have one mean free path λ, which isn't calculated. Correlations that make electrons heavier are left out."], "structure": {"cell": {"a": 7.257, "b": 4.191, "c": 7.364, "beta": 109.98}, "sites": [["Ag", "1a", 0, 0, 0], ["Ag", "1e", 0.5, 0.5, 0], ["Au", "1f", 0, 0.5, 0.5], ["Sb", "1g", 0.5, 0, 0.5], ["Te", "2m", 0.2732, 0, 0.7803], ["Te", "2n", 0.2114, 0.5, 0.2668]], "relaxed_in": "r²SCAN+rVV10", "starting_structure": "a calculated one from the Alexandria database"}, "values": {"plasma_frequency_eV": 3.87, "rms_fermi_velocity_1e5_m_per_s": 6.66, "resistivity_times_mean_free_path_1e-16_ohm_m2": 23.0, "lowest_plasma_frequency_eV": 2.55, "highest_plasma_frequency_eV": 4.47, "resistivity_times_mean_free_path_along_best_axis_1e-16_ohm_m2": 17.5, "resistivity_times_mean_free_path_along_worst_axis_1e-16_ohm_m2": 46.8}, "ground_state": {"method": "r²SCAN+rVV10", "program": "dft", "energy_above_hull_meV_per_atom": 37, "magnetic_order": "none"}, "notes_on_the_results": {"notes": ["The plasma frequency is 4.47 eV along b, 4.30 at 3° from [101] and 2.55 at 4° from [10−1], with a root mean square of 3.87. On their own k-mesh, these sums have 0.34 states per eV and atom at the Fermi level.", "The resistivity times λ is 17.5 × 10⁻¹⁶ Ω m² along b, 19.3 at 3° from [101] and 46.8 at 4° from [10−1], with a harmonic mean of 23.0."]}, "run_times": {"this_property": ["r²SCAN+rVV10 single point with band energies, 5 runs (8 atoms, 240 k-points): from 13 s (bands at 104 k-points) to 26 s (bands at 732 k-points) on 16 vCPUs (AMD EPYC), summing to 86 s.", "BoltzTraP2, band interpolation and Boltzmann transport, 3 runs (8 atoms, 5 bands): from 4 s (104 irreducible k-points) to 7 s (732 irreducible k-points) on 4 vCPUs (AMD EPYC), summing to 16 s.", "Together these used 24 vCPU-minutes."]}}